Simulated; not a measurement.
{"formula": "Sr3Au4Sn7", "space_group": "C2/m", "property": "electric field gradients and quadrupole couplings", "method": {"name": "r²SCAN", "program": "dft", "known_error": "These runs use's own PAW data, which differ from the ground state's."}, "notes": ["The gradients are for atoms at rest. Vzz is the tensor's principal value of largest size. A coupling is the size of eQVzz/h, for the isotope's tabulated quadrupole moment Q (Stone, IAEA, INDC(NDS)-0833, 2021). A site's number counts its element's sites in the structure's order.", "Spin–orbit coupling is left out, which can move the gradients at and beside Au and Sn. In our tests it moved some heavy elements' by next to nothing, and Bi's in Bi₂Se₃ by over half.", "The remaining notes are on the crystal's structure and ground state.", "r²SCAN puts grey tin, the reference for Sn, about 0.1 eV per atom too far below white tin, the metal (against the real difference in Mehl et al., arXiv:2010.07168). So a metal's formation energy can be about 0.1 eV too high for each Sn atom, as our fit to measured intermetallics also finds, with a wide scatter. That changes its energy above the hull only where elemental Sn is a competing phase."], "caution": "Some of these results are doubtful; see the notes after them.", "values": {"sites": {"Sr1": {"Vzz_1e21_V_per_m2": 0.6, "asymmetry": 0.72, "isotope": "87Sr", "quadrupole_coupling_size_MHz": 4.41, "highest_NQR_line_MHz": 0.703}, "Sr2": {"Vzz_1e21_V_per_m2": 2.79, "asymmetry": 0.41, "isotope": "87Sr", "quadrupole_coupling_size_MHz": 20.6, "highest_NQR_line_MHz": 3.38}, "Au1": {"Vzz_1e21_V_per_m2": 8.18, "asymmetry": 0.66, "Vzz_axis": "at 57° to its shortest bond (to Sn)", "isotope": "197Au", "quadrupole_coupling_size_MHz": 108, "highest_NQR_line_MHz": 57.9}, "Au2": {"Vzz_1e21_V_per_m2": -3.62, "asymmetry": 0.39, "Vzz_axis": "at 13° to its shortest bond (to Sn)", "isotope": "197Au", "quadrupole_coupling_size_MHz": 47.9, "highest_NQR_line_MHz": 24.5}, "Sn1": {"Vzz_1e21_V_per_m2": 14.1, "asymmetry": 0.72}, "Sn2": {"Vzz_1e21_V_per_m2": -12.8, "asymmetry": 0.9}, "Sn3": {"Vzz_1e21_V_per_m2": null}, "Sn4": {"Vzz_1e21_V_per_m2": -11.4, "asymmetry": 0.05}}}, "structure": {"cell": {"a": 17.75, "b": 4.609, "c": 10.755, "beta": 125.09}, "sites": [["Sr", "2a", 0, 0, 0], ["Sr", "4i", 0.3177, 0, 0.3142], ["Au", "4i", 0.1311, 0, 0.8618], ["Au", "4i", 0.348, 0, 0.7326], ["Sn", "2c", 0, 0, 0.5], ["Sn", "4i", 0.1685, 0, 0.4356], ["Sn", "4i", 0.3181, 0, 0.9556], ["Sn", "4i", 0.503, 0, 0.7264]], "relaxed_in": "r²SCAN", "starting_structure": "a calculated one from the Alexandria database"}, "ground_state": {"method": "r²SCAN", "program": "dft", "energy_above_hull_meV_per_atom": 27, "magnetic_order": "none"}, "notes_on_the_results": {"notes": ["In 10²¹ V/m², Vzz comes out as +0.59 (asymmetry 0.14) at Sn3. That isn't given as a value, since it changes much with the k-points.", "At Au2, a coarser mesh of k-points changes the gradient by 11%.", "By Löwdin's projections in the DFT code, Au1's d orbitals hold 9.63 electrons, and dxy + dx²−y² − (dxz + dyz)/2 − dz² is 0.00, with z along the axis of Vzz; Au2's d orbitals hold 9.62 electrons, and dxy + dx²−y² − (dxz + dyz)/2 − dz² is 0.00, with z along the axis of Vzz. These counts move charge from anions to cations, so they compare only between sites with like neighbours, and to about 0.03 electron. A positive imbalance makes Vzz more positive, but uneven p orbitals, which aren't counted, often outweigh it.", "The gradient at Au1 and Au2 is less sure than the known error says. Those of linear gold(I) were 11 to 38% too small, and those of square-planar gold(III) up to 1.9 mm/s off, most of all where the measured one is near zero.", "At Sr1, Sr2, Sn1, Sn2 and Sn4, a coarser mesh of k-points may change the gradient by up to a quarter, or by 0.04 × 10²¹ V/m² where it is small.", "Where the asymmetry is near 1, Vzz's sign and axis say little."]}, "run_times": {"this_property": ["r²SCAN single point with electric field gradients (14 atoms, 576 k-points): 50 s on 16 vCPUs (Intel Xeon).", "r²SCAN single point with electric field gradients on a coarser k-mesh as a check (14 atoms, 288 k-points): 4.2 min on 4 vCPUs (Intel Xeon).", "r²SCAN single point (14 atoms, 288 k-points): 30 s on 16 vCPUs (AMD EPYC).", "Together these used 38 vCPU-minutes."]}}